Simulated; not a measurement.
{"series": "N at the O vacancy of monoclinic HfO₂ in a stack of monoclinic HfO₂(001) on amorphous SiO₂, by its depth at interface 1, monoclinic HfO₂(001) under amorphous SiO₂", "what_changes": "its depth, and with it the local bonds and strain, which differ from site to site", "about": "These values are gathered from the members' own records, and the series may have further members that aren't given here. A pair of members is compared in the methods that have both. The methods disagree on it if two put it in opposite orders, each by more than any stated margin, and it's otherwise too close to tell if one is within that margin. Signs are counted likewise. A percentage is null where the mean size is within the margin. Agreement between methods doesn't show that they're right.", "quantities": [{"quantity": "the binding energy against the free atoms or radicals, in eV, with the Fermi level at mid-gap in monoclinic HfO₂", "methods_and_checks": ["Plane-wave PAW DFT, with waves that fade out about a cutoff of 510 eV and end at 561, the one k-point (¼, ¼, ¼) and 0.01 eV of Gaussian smearing. The meta-GGA r²SCAN and the screened hybrid HSE06 each relaxed all the atoms, at a fixed lattice. The learned potential PET-MAD proposed the forms. Each defect is in its lowest held charge, and a group such as OH is whole unless a note says otherwise. A layer's band edges are calculated apart, in the same functional on a k-mesh, and lined up by the potential at its inner atoms. They are the bulk material's, and lack a thin layer's confinement, though a monolayer's are those of the lone sheet. A crystal's have r²SCAN's shift from spin–orbit coupling, which nothing else has, and a glass's lie in the tails of its bands. Against 10 measured activation energies of H₂'s reaction with dangling bonds and of the H's loss, with zero-point terms, HSE06 was 0.35 eV off on average (16% of their size). That missed our marks, but beat predicting no change between like cases. The others' mean misses were: HISS 0.36 eV (17%), r²SCAN 0.39 eV (18%). At the Si and Ge of a channel, its barriers counted from H₂ in the gas were on average 0.33 eV too low (21%), and its energies to free an H atom 0.48 eV too high (18%). Some of the measured barriers count from H₂ dissolved in the oxide, which could move that first error by 0.1 eV (6%) either way. Those are all in Si, SiGe, SiC or SiO₂, and no other material's, passivant's or step's energy was checked. r²SCAN's anharmonic X–H stretches were on average 2.6% from 12 measured ones, some of them on free surfaces. That failed our check, as it did no better between like cases than predicting no change. Against 10 measured levels of dangling bonds at Si and SiC under SiO₂, HSE06 was 0.58 eV off on average (28% of the gap). That failed our check, as it did no better between like cases than predicting no change. On Si its +1/0 levels were on average 0.31 eV too low (28%), and its 0/−1 levels 0.13 eV too high (12%). On SiC those of a C adatom over a second-layer C, which may not be the measured centre, were 2.01 eV too high (62%). Against 46 measured levels of main-group defects in bulk crystals, placed in the middle of such stacks' channels, HSE06 gave a value for 43, and was 0.13 eV off on average (7% of the gap). That missed our marks, but beat predicting no change between like cases. Against 24 measured levels of transition metals placed likewise, HSE06 was 0.18 eV off on average (13% of the gap). That passed our check. Against 9 measured levels in insulators, which are less surely assigned, HSE06 gave a value for 7, and was 0.54 eV off on average (8% of the insulator's calculated gap), mostly too low. That missed our marks, but beat predicting no change between like cases. Against 36 measured valence offsets at insulators, HSE06 was 0.73 eV off on average (36% of their size), mostly too low. That missed our marks, but beat predicting no change between like cases. HSE06's isotropic hyperfine couplings were a median of 22% from 9 measured ones. That missed our marks, but beat predicting no change between like cases. For monoclinic HfO₂(001) on amorphous SiO₂, the HSE06 barrier for holes from monoclinic HfO₂ into amorphous SiO₂, as a mean over its interfaces, is 0.44 eV (43%) under the median of 2 laboratories' measurements."], "members": [{"member": "at a depth of 0.7 Å (O191, which was bonded to two Hf)", "note": "At mid-gap HSE06 has the charge +2 when bare, and −1 with the passivant. With the passivant: In HSE06 these atoms have left their sites in the clean stack, by up to 2.4 Å: in charge +5 and +4, O124 and O248; in charge +3, +2 and +1, O248. The energies and levels of such a charge include that rearrangement. With the passivant: In charge +5 the atoms ended in different forms in HSE06 and r²SCAN, so part of their difference is one of structure. ", "HSE06": 3.01, "HISS": 2.47, "r²SCAN": 3.83}, {"member": "at a depth of 1.5 Å (O129, which was bonded to three Hf)", "note": "At mid-gap HSE06 has the charge +2 when bare, and −1 with the passivant. In HSE06's charge +3 the passivated vacancy has moved or spread, by the test that the bare one has. Such a charge's energies and levels include that rearrangement. With the passivant: In HSE06 these atoms have left their sites in the clean stack, by up to 2.2 Å: in charge +5, N268 and O108; in charge +4, N268; in charge +3, N268 and O241; in charge +1, O241. The energies and levels of such a charge include that rearrangement. With the passivant: In charge +5 and +3 the atoms ended in different forms in HSE06 and r²SCAN, so part of their difference is one of structure. ", "HSE06": 5.42, "HISS": 4.86, "r²SCAN": 6.23}, {"member": "at a depth of 2.5 Å (O114, which was bonded to four Hf)", "note": "At mid-gap HSE06 has the charge +2 when bare, and −1 with the passivant. With the passivant: In HSE06 these atoms have left their sites in the clean stack, by up to 1.9 Å: in charge +5, +4 and +3, N268. The energies and levels of such a charge include that rearrangement. With the passivant: In HSE06's charge +5 the stack has rebonded well beyond the defect, and an atom over 5 Å away has moved by over 1 Å. Its energy and levels include that rearrangement. ", "HSE06": 5.46, "HISS": 4.92, "r²SCAN": 6.24}, {"member": "at a depth of 5.9 Å (O52, which was bonded to three Hf)", "note": "At mid-gap HSE06 has the charge +2 when bare, and −1 with the passivant. With the passivant: In HSE06 these atoms have left their sites in the clean stack, by up to 2.4 Å: in charge +5, O241. The energies and levels of such a charge include that rearrangement. ", "HSE06": 4.8, "HISS": 4.18, "r²SCAN": 5.61}], "agreement": {"margin": 0.05, "all methods": {"on_each_member's_sign": {"agree": 4, "disagree": 0}, "on_each_pair's_order": {"agree": 5, "disagree": 0, "too_close_to_tell": 1}}, "HISS against HSE06": {"on_each_member's_sign": {"agree": 4, "disagree": 0}, "on_each_pair's_order": {"agree": 5, "disagree": 0, "too_close_to_tell": 1}, "mean_difference": -0.565, "mean_absolute_difference_as_percent_of_the_mean_size": 12.1, "mean_absolute_difference_in_changes_between_members_as_percent_of_their_mean_size": 3.3}, "r²SCAN against HSE06": {"on_each_member's_sign": {"agree": 4, "disagree": 0}, "on_each_pair's_order": {"agree": 5, "disagree": 0, "too_close_to_tell": 1}, "mean_difference": 0.805, "mean_absolute_difference_as_percent_of_the_mean_size": 17.2, "mean_absolute_difference_in_changes_between_members_as_percent_of_their_mean_size": 1.5}}}, {"quantity": "the energy that passivation takes up, in eV, with atoms exchanged with their elements and the Fermi level at mid-gap in monoclinic HfO₂", "methods_and_checks": ["Plane-wave PAW DFT, with waves that fade out about a cutoff of 510 eV and end at 561, the one k-point (¼, ¼, ¼) and 0.01 eV of Gaussian smearing. The meta-GGA r²SCAN and the screened hybrid HSE06 each relaxed all the atoms, at a fixed lattice. The learned potential PET-MAD proposed the forms. Each defect is in its lowest held charge, and a group such as OH is whole unless a note says otherwise. A layer's band edges are calculated apart, in the same functional on a k-mesh, and lined up by the potential at its inner atoms. They are the bulk material's, and lack a thin layer's confinement, though a monolayer's are those of the lone sheet. A crystal's have r²SCAN's shift from spin–orbit coupling, which nothing else has, and a glass's lie in the tails of its bands. Against 10 measured activation energies of H₂'s reaction with dangling bonds and of the H's loss, with zero-point terms, HSE06 was 0.35 eV off on average (16% of their size). That missed our marks, but beat predicting no change between like cases. The others' mean misses were: HISS 0.36 eV (17%), r²SCAN 0.39 eV (18%). At the Si and Ge of a channel, its barriers counted from H₂ in the gas were on average 0.33 eV too low (21%), and its energies to free an H atom 0.48 eV too high (18%). Some of the measured barriers count from H₂ dissolved in the oxide, which could move that first error by 0.1 eV (6%) either way. Those are all in Si, SiGe, SiC or SiO₂, and no other material's, passivant's or step's energy was checked. r²SCAN's anharmonic X–H stretches were on average 2.6% from 12 measured ones, some of them on free surfaces. That failed our check, as it did no better between like cases than predicting no change. Against 10 measured levels of dangling bonds at Si and SiC under SiO₂, HSE06 was 0.58 eV off on average (28% of the gap). That failed our check, as it did no better between like cases than predicting no change. On Si its +1/0 levels were on average 0.31 eV too low (28%), and its 0/−1 levels 0.13 eV too high (12%). On SiC those of a C adatom over a second-layer C, which may not be the measured centre, were 2.01 eV too high (62%). Against 46 measured levels of main-group defects in bulk crystals, placed in the middle of such stacks' channels, HSE06 gave a value for 43, and was 0.13 eV off on average (7% of the gap). That missed our marks, but beat predicting no change between like cases. Against 24 measured levels of transition metals placed likewise, HSE06 was 0.18 eV off on average (13% of the gap). That passed our check. Against 9 measured levels in insulators, which are less surely assigned, HSE06 gave a value for 7, and was 0.54 eV off on average (8% of the insulator's calculated gap), mostly too low. That missed our marks, but beat predicting no change between like cases. Against 36 measured valence offsets at insulators, HSE06 was 0.73 eV off on average (36% of their size), mostly too low. That missed our marks, but beat predicting no change between like cases. HSE06's isotropic hyperfine couplings were a median of 22% from 9 measured ones. That missed our marks, but beat predicting no change between like cases. For monoclinic HfO₂(001) on amorphous SiO₂, the HSE06 barrier for holes from monoclinic HfO₂ into amorphous SiO₂, as a mean over its interfaces, is 0.44 eV (43%) under the median of 2 laboratories' measurements."], "members": [{"member": "at a depth of 0.7 Å (O191, which was bonded to two Hf)", "note": "At mid-gap HSE06 has the charge +2 when bare, and −1 with the passivant. With the passivant: In HSE06 these atoms have left their sites in the clean stack, by up to 2.4 Å: in charge +5 and +4, O124 and O248; in charge +3, +2 and +1, O248. The energies and levels of such a charge include that rearrangement. With the passivant: In charge +5 the atoms ended in different forms in HSE06 and r²SCAN, so part of their difference is one of structure. ", "HSE06": 1.89, "HISS": 2.22}, {"member": "at a depth of 1.5 Å (O129, which was bonded to three Hf)", "note": "At mid-gap HSE06 has the charge +2 when bare, and −1 with the passivant. In HSE06's charge +3 the passivated vacancy has moved or spread, by the test that the bare one has. Such a charge's energies and levels include that rearrangement. With the passivant: In HSE06 these atoms have left their sites in the clean stack, by up to 2.2 Å: in charge +5, N268 and O108; in charge +4, N268; in charge +3, N268 and O241; in charge +1, O241. The energies and levels of such a charge include that rearrangement. With the passivant: In charge +5 and +3 the atoms ended in different forms in HSE06 and r²SCAN, so part of their difference is one of structure. ", "HSE06": -0.52, "HISS": -0.17, "r²SCAN": -1.45}, {"member": "at a depth of 2.5 Å (O114, which was bonded to four Hf)", "note": "At mid-gap HSE06 has the charge +2 when bare, and −1 with the passivant. With the passivant: In HSE06 these atoms have left their sites in the clean stack, by up to 1.9 Å: in charge +5, +4 and +3, N268. The energies and levels of such a charge include that rearrangement. With the passivant: In HSE06's charge +5 the stack has rebonded well beyond the defect, and an atom over 5 Å away has moved by over 1 Å. Its energy and levels include that rearrangement. ", "r²SCAN": -1.45}, {"member": "at a depth of 5.9 Å (O52, which was bonded to three Hf)", "note": "At mid-gap HSE06 has the charge +2 when bare, and −1 with the passivant. With the passivant: In HSE06 these atoms have left their sites in the clean stack, by up to 2.4 Å: in charge +5, O241. The energies and levels of such a charge include that rearrangement. ", "HSE06": 0.1, "HISS": 0.51, "r²SCAN": -0.82}]}, {"quantity": "the level +5/+4 with the passivant, in eV over the valence edge of monoclinic HfO₂"}, {"quantity": "the level +5/+3 with the passivant, in eV over the valence edge of monoclinic HfO₂"}, {"quantity": "the level +4/+3 with the passivant, in eV over the valence edge of monoclinic HfO₂"}, {"quantity": "the level +3/+2 with the passivant, in eV over the valence edge of monoclinic HfO₂"}, {"quantity": "the level +2/+1 with the passivant, in eV over the valence edge of monoclinic HfO₂"}, {"quantity": "the level +2/0 with the passivant, in eV over the valence edge of monoclinic HfO₂"}, {"quantity": "the level +1/0 with the passivant, in eV over the valence edge of monoclinic HfO₂"}, {"quantity": "the level 0/−1 with the passivant, in eV over the valence edge of monoclinic HfO₂"}]}